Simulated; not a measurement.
{"reaction": "[Hf(SiH3)4]2 → 2 Hf(SiH3)4", "what": "Splitting the dimer of tetrakis(silyl)hafnium, in the gas", "ligands": {"SiH3": "silyl"}, "about": "Each species is calculated as one uncharged molecule in vacuum, in its lowest form found, whatever its form in a real solid, liquid or vapour. Molecules are chosen to fill series, and some have never been made.", "series": ["Splitting the dimer of M(SiH3)4, in the gas", "Splitting the dimer of HfZ4, in the gas"], "method": {"program": "The DFT code, in Gaussian basis sets, with all electrons and scalar relativity (X2C).", "structures": "Shapes, conformers and spins were searched with the learned potential OrbMol-v2. The lowest few of each spin were then relaxed in PBE0-D3(BJ), which also gave the harmonic vibrations. That used x2c-TZVPPall on C and H, and the energies' basis on other atoms.", "energies": "Single points on those structures, each with a search for lower electronic states, in x2c-TZVPPall (quadruple zeta from K on) with added diffuse functions, and with no counterpoise correction. Open shells are unrestricted, and so is a singlet where that lowers it. Each species has the spin that is lowest in ωB97M-V, which is the main method. ωB97M(2) is a double hybrid.", "CCSD(T)": "On restricted Hartree–Fock orbitals, in x2c-TZVPPall, plus MP2's change on going to x2c-QZVPPall with added diffuse functions. Hf to Hg instead have cc-pwCVTZ-PP and cc-pwCVQZ-PP, with core potentials. The valence is correlated, with any shells just under it, and the rest is frozen. It isn't extrapolated to a complete basis.", "thermal_terms": "An ideal gas at 1 bar, of rigid rotors with PBE0-D3(BJ)'s unscaled harmonic vibrations. The entropy of modes under about 100 cm⁻¹ is damped by Grimme's formula. Only one conformer counts, so entropies and free energies of floppy molecules are rough. All the methods share these terms, and the spin–orbit shift.", "charges_and_bond_orders": "Intrinsic charges and spin populations come from the DFT code's own form of intrinsic atomic orbitals, and bond orders are Wiberg–Mayer indices in similar orbitals.", "spin_orbit_coupling": "Its shift is that of self-consistent two-component PBE0, in a triple-zeta basis with spin–orbit core potentials on heavy atoms. A light degenerate radical has its first-order lowering instead, and a free F, Cl or Br atom has its hydride's shift plus that lowering (an atom's from the DFT code's built-in PBE atom)."}, "check_against_measurements": "This reaction counts as unchecked, as the check had too few cases like it. On 20 measured enthalpies of splitting dimers (halides of Li, Na, K, Al, Ga, In, Sn and Fe, and Al2Me6), ωB97M-V is off by a mean of 5 kJ/mol (3.1%), and passes the marks that were set beforehand.", "check_of_the_search": "Of 139 random reactions that were searched again, with 2.5 times the effort and other random starts, 0 of 263 species and 2 of 32 saddles came out over 4 kJ/mol lower. The largest fall in a barrier was 41 kJ/mol (13%). The reaction enthalpies moved by a mean of 0.1 kJ/mol (0.04%). That leaves out 1 whose repeat hadn't ended.", "products_less_reactants": {"enthalpy_at_298_K_kJ_per_mol": {"ωB97M-V": 456.9, "PBE0-D3(BJ)": 514.8, "r²SCAN-D4": 476.0, "ωB97M(2)": 532.8, "CCSD(T)": 470.7}, "agreement": "The 5 values agree on its sign. They span 76 kJ/mol, or 17% of ωB97M-V's.", "its_parts_kJ_per_mol": {"ωB97M-V electronic energy": 476.2, "spin–orbit shift": -3.4, "PBE0-D3(BJ) zero-point energy": -40.3, "heating to 298 K": 24.4}, "PBE0-D3(BJ)_entropy_at_298_K_J_per_mol_K": 359, "ωB97M-V_Gibbs_energy_at_1_bar_kJ_per_mol": {"298 K": 350, "500 K": 287, "700 K": 228}, "D3(BJ)_dispersion's_part_of_PBE0's_value_kJ_per_mol": 83.3}, "ceilings_on_the_rate": {"method": "A rough ceiling, as no path was searched: the equilibrium constant, times the rate at which the two products would rejoin if every collision of hard spheres 5 Å across did so, and at most kT/h. A barrier to rejoining, a change of spin or the need to line up makes the real rate lower, perhaps by powers of ten. It's the forward rate alone, in the high-pressure limit, so a small molecule at a reactor's pressure can be far slower, and a surface far faster. The rates aren't checked against measurements, and an error of 10 kJ/mol changes one 8-fold at 300 °C. The methods share their entropies, whose error can be tenfold too, and isn't in the spread.", "200 °C": {"log10_of_the_rate_per_s": {"ωB97M-V": -23.4, "PBE0-D3(BJ)": -29.8, "r²SCAN-D4": -25.5, "ωB97M(2)": -31.8, "CCSD(T)": -24.9}, "spread_across_methods_in_powers_of_ten": 8.4, "in_ωB97M-V": {"set_by": "the products' parting", "ΔH_kJ_per_mol": 462, "log10_of_the_prefactor_of_exp(−ΔH/RT)_per_s": 27.6}}, "300 °C": {"log10_of_the_rate_per_s": {"ωB97M-V": -15.0, "PBE0-D3(BJ)": -20.3, "r²SCAN-D4": -16.7, "ωB97M(2)": -21.9, "CCSD(T)": -16.3}, "spread_across_methods_in_powers_of_ten": 6.9, "in_ωB97M-V": {"set_by": "the products' parting", "ΔH_kJ_per_mol": 463, "log10_of_the_prefactor_of_exp(−ΔH/RT)_per_s": 27.2}}, "400 °C": {"log10_of_the_rate_per_s": {"ωB97M-V": -9.2, "PBE0-D3(BJ)": -13.6, "r²SCAN-D4": -10.6, "ωB97M(2)": -15.1, "CCSD(T)": -10.2}, "spread_across_methods_in_powers_of_ten": 5.9, "in_ωB97M-V": {"set_by": "the products' parting", "ΔH_kJ_per_mol": 463, "log10_of_the_prefactor_of_exp(−ΔH/RT)_per_s": 26.7}}}, "species": [{"species": "[Hf(SiH3)4]2", "name": "tetrakis(silyl)hafnium dimer", "formula": "H24Hf2Si8", "spin": "singlet", "starts_relaxed": {"by the learned potential": 56, "by DFT, until clearly higher": 2}, "in_PBE0-D3(BJ)": {"bonds_to_the_centre": [{"ligand": "SiH3", "count": 1, "distances_Å": {"Hf–Si": 2.636}, "bond_order": 0.58, "relaxed_force_constant_N_per_m": 90, "ligand's_intrinsic_charge_e": 0.0}, {"ligand": "SiH3", "count": 1, "binds": "bridging", "distances_Å": {"Hf–Si": [2.696, 2.91]}, "sum_of_those_bonds'_orders": 0.89, "ligand's_intrinsic_charge_e": -0.17}, {"ligand": "SiH3", "count": 1, "binds": "bridging", "distances_Å": {"Hf–Si": [2.521, 2.539]}, "sum_of_those_bonds'_orders": 1.06, "ligand's_intrinsic_charge_e": 0.0}, {"ligand": "SiH3", "count": 1, "distances_Å": {"Hf–Si": 2.669}, "bond_order": 0.57, "relaxed_force_constant_N_per_m": 93, "ligand's_intrinsic_charge_e": 0.04}, {"ligand": "SiH3", "count": 1, "binds": "bridging", "distances_Å": {"Hf–Si": [2.71, 2.758]}, "sum_of_those_bonds'_orders": 0.93, "ligand's_intrinsic_charge_e": -0.03}, {"ligand": "SiH3", "count": 1, "binds": "bridging", "distances_Å": {"Hf–Si": [2.735, 2.736]}, "sum_of_those_bonds'_orders": 0.89, "ligand's_intrinsic_charge_e": -0.03}, {"ligand": "SiH3", "count": 1, "distances_Å": {"Hf–Si": 2.801}, "bond_order": 0.57, "relaxed_force_constant_N_per_m": 77, "ligand's_intrinsic_charge_e": -0.27}, {"ligand": "SiH3", "count": 1, "distances_Å": {"Hf–Si": 2.787}, "bond_order": 0.56, "relaxed_force_constant_N_per_m": 73, "ligand's_intrinsic_charge_e": -0.19}], "angles_degrees": {"Si–Hf–Si": [62, 65, 67, 69, 73, 80, 81, 98, 113, 119, 121, 139, 140, 159]}, "distance_between_the_centres_Å": 2.898, "bond_order_between_the_centres": 0.8, "centre's_charge_e": {"intrinsic": 0.27, "Bader": 1.53}, "dipole_moment_D": 4.06, "highest_filled_level_eV": -5.87, "orbital_gap_eV": 2.83, "zero_point_energy_kJ_per_mol": 524.2, "entropy_at_298_K_J_per_mol_K": 675, "strongest_harmonic_infrared_bands_[cm⁻¹,km/mol]": [[839, 469], [857, 412], [938, 307], [1108, 337], [2143, 291]], "atoms_Å": "Hf 0.000 0.000 0.000; Si -2.345 -0.976 0.704; H -1.304 -0.296 1.665; H -3.641 -0.256 0.783; H -2.553 -2.293 1.375; Si -1.860 1.165 -1.567; H -1.353 0.832 -3.094; H -3.229 0.614 -1.809; H -2.000 2.627 -1.835; Si -0.859 -2.010 -1.256; H 0.125 -2.005 0.089; H -1.457 -3.365 -1.159; H 0.299 -2.344 -2.459; Si -1.917 -1.729 -3.674; H -0.811 -1.080 -4.581; H -3.190 -1.093 -4.091; H -1.933 -3.160 -4.072; Hf 0.238 -0.379 -2.863; Si 2.319 -0.849 -1.114; H 2.704 -2.264 -0.884; H 2.204 -0.901 -2.748; H 3.539 -0.006 -1.078; Si 1.051 1.925 -1.635; H 2.509 2.192 -1.573; H 0.356 3.178 -2.026; H 0.708 1.938 -0.072; Si 2.148 -0.230 1.784; H 2.617 1.099 2.282; H 3.409 -0.947 1.406; H 1.662 -0.983 2.984; Si 1.195 1.680 -4.478; H 1.793 0.743 -5.493; H 0.111 2.430 -5.172; H 2.271 2.664 -4.172"}}, {"species": "Hf(SiH3)4", "name": "tetrakis(silyl)hafnium", "formula": "H12HfSi4", "spin": "singlet", "starts_relaxed": {"by the learned potential": 16, "by DFT, until clearly higher": 1}, "in_PBE0-D3(BJ)": {"bonds_to_the_centre": [{"ligand": "SiH3", "count": 4, "distances_Å": {"Hf–Si": 2.728}, "bond_order": 0.92, "relaxed_force_constant_N_per_m": 112, "ligand's_intrinsic_charge_e": -0.28}], "angles_degrees": {"Si–Hf–Si": [109, 110]}, "centre's_charge_e": {"intrinsic": 1.14, "Bader": 1.74}, "dipole_moment_D": 0.01, "highest_filled_level_eV": -7.34, "orbital_gap_eV": 4.25, "zero_point_energy_kJ_per_mol": 241.9, "entropy_at_298_K_J_per_mol_K": 517, "strongest_harmonic_infrared_bands_[cm⁻¹,km/mol]": [[266, 123], [818, 983], [923, 210], [2159, 152], [2174, 570]], "atoms_Å": "Hf 0.000 0.000 0.000; Si 0.579 -0.091 -2.664; H 1.468 -1.244 -3.003; H -0.654 -0.232 -3.497; H 1.277 1.148 -3.125; Si -2.097 -1.662 0.529; H -2.135 -2.070 1.967; H -2.031 -2.918 -0.279; H -3.410 -1.016 0.225; Si -0.663 2.551 0.703; H -1.523 2.586 1.925; H -1.419 3.250 -0.381; H 0.545 3.380 0.996; Si 2.178 -0.803 1.432; H 2.156 -0.270 2.828; H 2.257 -2.293 1.535; H 3.457 -0.342 0.809"}}], "notes_on_the_results": {"remarks": ["The dimer is bridged by 4 SiH3."]}, "run_times": ["search over shapes, conformers and spins, with the learned potential OrbMol-v2, 2 runs (17 to 34 atoms): 42 to 535 s each on 4 vCPUs (AMD EPYC).", "PBE0-D3(BJ) relaxations and vibrations, in the DFT code (34 atoms): 2,706 s on 16 vCPUs (AMD EPYC).", "single points in four functionals, with PBE0's charges and bond orders, in the DFT code (34 atoms): 453 s on 16 vCPUs (AMD EPYC).", "PBE0-D3(BJ) relaxations and vibrations, in the DFT code (17 atoms): 671 s on 8 vCPUs (AMD EPYC).", "single points in four functionals, with PBE0's charges and bond orders, in the DFT code (17 atoms): 279 s on 8 vCPUs (AMD EPYC).", "PBE0 single points without and with spin–orbit coupling, in the DFT code (34 atoms): 60 s on 16 vCPUs (AMD EPYC).", "CCSD(T) in a triple-zeta basis, and MP2 in a quadruple-zeta one, in the DFT code (34 atoms): 165 s on one H200.", "PBE0 single points without and with spin–orbit coupling, in the DFT code (17 atoms): 28 s on 8 vCPUs (AMD EPYC).", "CCSD(T) in a triple-zeta basis, and MP2 in a quadruple-zeta one, in the DFT code (17 atoms): 292 s on 16 vCPUs (AMD EPYC)."]}